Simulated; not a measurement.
{"formula": "YAgInSn", "space_group": "Pmmm", "property": "Mössbauer parameters", "of": {"nucleus": "119Sn"}, "method": {"name": "r²SCAN", "program": "dft", "known_error": "In our tests its isomer shifts missed 27 measured ones by 0.12 mm/s on average, and its splittings were typically a quarter off, and too large for tin(II)."}, "notes": ["The parameters are for atoms at rest. Velocities are for the γ ray of 23.87 keV. The splitting has the sign of eQVzz, for the excited level's tabulated quadrupole moment Q of −132 mb (Stone, IAEA, INDC(NDS)-0833, 2021).", "The isomer shift is against CaSnO₃ or SnO₂, from the density at the nucleus by a straight line that is fitted to the measured shifts of 27 sites. How well it ranks similar crystals hasn't been tested.", "Spin–orbit coupling is left out, which can move the gradients at and beside In and Sn. In our tests it moved some heavy elements' by next to nothing, and Bi's in Bi₂Se₃ by over half.", "The remaining notes are on the crystal's structure and ground state.", "r²SCAN puts grey tin, the reference for Sn, about 0.1 eV per atom too far below white tin, the metal (against the real difference in Mehl et al., arXiv:2010.07168). So a metal's formation energy can be about 0.1 eV too high for each Sn atom, as our fit to measured intermetallics also finds, with a wide scatter. That changes its energy above the hull only where elemental Sn is a competing phase."], "values": {"sites": {"Sn": {"isomer_shift_mm_per_s": 2.12, "quadrupole_splitting_mm_per_s": -1.96, "Vzz_1e21_V_per_m2": 23.3, "asymmetry": 0.3, "Vzz_axis": "along c"}}}, "structure": {"cell": {"a": 4.431, "b": 4.445, "c": 4.71}, "sites": [["Y", "1a", 0, 0, 0], ["Ag", "1d", 0.5, 0, 0.5], ["In", "1g", 0, 0.5, 0.5], ["Sn", "1f", 0.5, 0.5, 0]], "relaxed_in": "r²SCAN", "starting_structure": "a calculated one from the Alexandria database"}, "ground_state": {"method": "r²SCAN", "program": "dft", "energy_above_hull_meV_per_atom": 52, "magnetic_order": "none"}, "notes_on_the_results": {"notes": ["By Löwdin's projections, Sn's valence shell holds 1.38 s and 2.86 p electrons, of which the p orbital along the axis of Vzz holds 0.79 electrons, and the two across it 1.04 each on average. These counts move charge from anions to cations, so they compare only between sites with like neighbours, and to about 0.03 electron. In our tests such counts followed large changes of a gradient, but not always those of about 10%. In a few test crystals an s electron was worth about +3.6 mm/s of shift, and a p electron −0.4."]}, "run_times": {"this_property": ["r²SCAN single point with electric field gradients, 2 runs (4 atoms): 12 s (4,056 k-points) and 28 s (10,944 k-points) on 16 vCPUs (AMD EPYC).", "r²SCAN single point (4 atoms, 2,304 k-points): 41 s on 4 vCPUs (AMD EPYC).", "Together these used 13 vCPU-minutes."]}}